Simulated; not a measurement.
{"formula": "PtGe2", "space_group": "P-1", "property": "orbital make-up of the electronic states", "method": {"name": "r²SCAN, with Löwdin's projections of the states", "program": "our DFT code", "known_error": "In our tests on 61 crystals, our DFT code and VASP agreed within 0.05 eV on a centre and 1 point on a share nine times in ten, but another choice of orbitals often changes a share by 10 to 60% of itself, and typically moves a centre by 0.1 eV, or by 0.3 for an early metal's d and 0.7 for a metal's p."}, "notes": ["Our DFT code projects the states on free atoms' orbitals, made orthogonal by Löwdin's method, and our own script averages over energy, so counts and shares are approximate.", "A shell's centre is the mean energy of the middle 80% of its filled states, over all its element's atoms, and its marks are the means around their 10% and 90% points. Its count includes its share of the bonds, so a formally empty shell has one too.", "Energies are from the Fermi level, and states are counted down to −12 eV, or −17 for Ge 4s and Ge 4p. A shell may have gaps between its marks, so its centre is a mean and needn't be a level. Weight in a distant band can pull a mark far out, and the centre too.", "Densities of states are of both spins, and are converged to about 5%, except beside narrow peaks and in dips. Those at the Fermi level are averaged over about 0.1 eV, so beside a steep edge they take in its tail.", "The rest of the states lies in shells that aren't named, such as most elements' outer s, or in no orbital, as between the atoms. Most metals' empty p shells aren't projected on, so their neighbours' counts and shares take in part of that weight.", "These states are calculated without spin–orbit coupling, which would split Pt 5d."], "caution": "The crystal's structure or ground state is in some doubt; see the notes after the results.", "structure": {"cell": {"a": 4.044, "b": 4.571, "c": 6.516, "alpha": 86.32, "beta": 78.64, "gamma": 65.64}, "sites": [["Pt", "2i", 0.1274, 0.0909, 0.2877], ["Ge", "2i", 0.2249, 0.2865, 0.628], ["Ge", "2i", 0.3681, 0.7768, 0.9368]], "relaxed_in": "r²SCAN", "starting_structure": "a calculated one from the Alexandria database"}, "values": {"filled_shells": {"Pt 5d": {"electrons_per_atom": 8.9, "centre_eV": -4.39, "lower_mark_eV": -6.7, "upper_mark_eV": -2.4}, "Ge 4s": {"electrons_per_atom": 1.5, "centre_eV": -8.64, "lower_mark_eV": -11.9, "upper_mark_eV": -2.3}, "Ge 4p": {"electrons_per_atom": 2.5, "centre_eV": -4.31, "lower_mark_eV": -9.4, "upper_mark_eV": -1.0}}, "states_at_the_fermi_level_per_eV_per_atom": 0.27, "mean_states_per_eV_per_atom_in_ranges_from_the_fermi_level": {"−1.5 to 0 eV": 0.34, "−0.3 to 0 eV": 0.24, "0 to 0.3 eV": 0.28, "0 to 1.5 eV": 0.37}, "shares_at_the_fermi_level_percent": {"Ge 4p": 55, "Pt 5d": 23, "Ge 4s": 15, "the rest": 7}, "states_at_the_fermi_level_per_eV_per_atom_of_its_element": {"Pt 5d": 0.19, "Ge 4s": 0.061, "Ge 4p": 0.22}}, "ground_state": {"method": "r²SCAN", "program": "our DFT code", "energy_above_hull_meV_per_atom": 116, "magnetic_order": "none"}, "notes_on_the_results": {"notes": ["Within 1.5 eV of the Fermi level the density of states, per eV and atom and averaged over about 0.1 eV, is highest (0.51) at +1.25 eV. Within 1.5 eV of the Fermi level it is lowest (0.23) at −0.20 eV.", "The remaining notes are on the crystal's structure and ground state.", "Another structure of this formula, a measured one (COD 1539277) in space group Pnnm, lies 99 meV per atom below the crystal."]}, "run_times": {"this_property": ["Our DFT code, r²SCAN single point with density of states (6 atoms, 540 k-points, 3,168-point k-mesh for the density of states): 56 s on 16 vCPUs (Intel Xeon)."]}}